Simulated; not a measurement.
{"formula": "Sr3PtGa3", "space_group": "C2/m", "property": "magnetic ground state among collinear orders", "method": {"name": "r²SCAN", "program": "dft", "known_error": "On metals with no moment on V to Ni or in an f shell in our tests, it told rightly whether a magnet has a net moment or is an antiferromagnet in 4 of 7, gave moments to 7 of 18 that have no magnetic order, and made weak magnets' moments several times too large. Its competing phases and elements may have used any of our builds. Put on one zero, their energies agreed within 0.13 meV per atom in nine of ten, but about one magnetic run in fifty ended in another state."}, "notes": ["The moments are spins alone, and a site's is that within a sphere whose radius is about 0.4 of its atom's shortest bond.", "A label such as Ga2 counts that element's sites, in the structure's order.", "The values leave out spin–orbit coupling."], "caution": "Some of these results are doubtful; see the notes after them.", "values": {"magnetic_order": "antiferromagnetic", "kind_of_order_is_decided_in_this_method": true, "net_moment_μB_per_formula_unit": 0.0, "site_moments_μB": {"Pt": [0.03, -0.03], "Ga2": [0.11, -0.11], "Ga3": [0.08, -0.08]}, "list_of_orders": [{"order": "the ground state's order", "energy_meV_per_magnetic_atom": -14.7}, {"order": "no moments", "energy_meV_per_magnetic_atom": 0}]}, "structure": {"cell": {"a": 11.827, "b": 4.442, "c": 15.473, "beta": 109.4}, "sites": [["Sr", "4i", 0.0157, 0, 0.387], ["Sr", "4i", 0.1092, 0, 0.922], ["Sr", "4i", 0.2436, 0, 0.2347], ["Pt", "4i", 0.271, 0, 0.6131], ["Ga", "4i", 0.3144, 0, 0.4586], ["Ga", "4i", 0.4017, 0, 0.9227], ["Ga", "4i", 0.4558, 0, 0.7632]], "relaxed_in": "r²SCAN", "starting_structure": "a calculated one from the Alexandria database"}, "ground_state": {"method": "r²SCAN", "program": "dft", "energy_above_hull_meV_per_atom": 39}, "notes_on_the_results": {"notes": ["By their coarse meshes of k-points, the list's energies can be several meV off.", "Spins are opposed in all of the Ga2–Ga2 pairs at 2.73 Å and in all of the Ga2–Ga3 pairs at 2.75 Å. Only some starts reach its moments, and DFT often gives such a metal moments that the real one lacks, so this one's may not be real.", "This is the lowest state found from seven collinear starts. The list's distances and energies, per magnetic atom, are from rougher runs with fewer k-points, on the structure relaxed from parallel spins. With the two compared states relaxed and with the full k-points, this state lies 17.1 meV per magnetic atom below the state without moments. The atoms that count as magnetic here are 2/3 of the Ga."]}}